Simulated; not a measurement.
{"formula": "GaV4S8", "space_group": "F-43m", "property": "relaxed structure and ground state", "method": {"name": "r²SCAN", "program": "VASP 6.6.1", "in_general": "The crystal is relaxed with density functional theory in VASP, a plane-wave PAW code, using r²SCAN, a meta-GGA functional, with spin. DFT starts from a learned potential's guess (PET-MAD or PET-OMat) where that lies near the starting structure, and from the starting structure too where the guess goes far. A few collinear magnetic orders are tried wherever a moment survives, and the relaxation keeps the starting symmetry unless such an order lowers it. All this is at 0 K, for perfectly ordered crystals, without zero-point energy, spin–orbit coupling, a Hubbard U or long-range dispersion forces. VASP gives the energies, forces and stresses, and our own optimiser moves the atoms and the cell, with the stress corrected for the finite cutoff.", "caveats": ["The ground state's runs didn't search the filling of the open d or f shell, so a state of lower energy, perhaps with a gap, may have been missed."]}, "caution": "Some of these results are doubtful; see the notes after them.", "structure": {"cell": {"a": 9.705}, "sites": [["Ga", "4a", 0, 0, 0], ["V", "16e", 0.3935, 0.3935, 0.3935], ["S", "16e", 0.1356, 0.1356, 0.1356], ["S", "16e", 0.6281, 0.6281, 0.6281]], "relaxed_in": "r²SCAN", "starting_structure": "a measured one from the Crystallography Open Database", "before_relaxation": {"space_group": "F-43m", "cell": {"a": 9.661}, "sites": [["Ga", "4a", 0, 0, 0], ["V", "16e", 0.394, 0.394, 0.394], ["S", "16e", 0.1358, 0.1358, 0.1358], ["S", "16e", 0.6293, 0.6293, 0.6293]]}}, "values": {"volume_Å3_per_atom": 17.58, "density_g_per_cm3": 3.85, "formation_energy_eV_per_atom": -1.142, "cohesive_energy_eV_per_atom": 4.59, "band_gap_eV": 0.0, "magnetic_order": "ferromagnetic", "net_spin_moment_μB_per_formula_unit": 5.0, "largest_atomic_spin_moment_μB": 1.15}, "measured": ["Measured at an unlisted temperature: a = 9.661 Å (Pocha et al., Chemistry of Materials 12, 2882, 2000; COD 4002263). The relaxed volume is 1.4% larger. In the measured cell, the relaxed fractional coordinates put every atom within 0.02 Å of its measured place."], "notes_on_the_results": {"notes": ["Relaxed GaV₄S₈: space group F-43m, 13 atoms in the primitive cell, 17.58 Å³ per atom, 3.85 g/cm³", "Neighbours: Ga has 4 S at 2.28 Å [GaS₄ tetrahedron]. V has 6 S (3 at 2.30 and 3 at 2.53 Å) and 3 V at 2.92 Å [VS₆ octahedron, uneven bonds, angles 77 to 100°]. S1 has 1 Ga at 2.28 Å and 3 V at 2.53 Å. S2 has 3 V at 2.30 Å.", "Formation energy: −1.142 eV per atom, from α-Ga (space group Cmce), bcc V (space group Im-3m) and orthorhombic S₈ (space group Fddd).", "Magnetism: ferromagnetic, with a net moment of 5.00 μB per formula unit (μ₀M = 0.255 T). The moments within atomic spheres, whose radii are about 0.4 of each atom's shortest bond and so grow with it, are V 1.15, S1 −0.04, S2 −0.09 μB.", "This is the lowest state found from seven collinear starts. On the structure relaxed from parallel spins, rougher runs with fewer k-points give the states these energies in meV per V, by the share of V–V pairs that are opposed: parallel, 0; none at 2.92 Å, half at 3.94 Å and half at 5.96 Å, +12.6; none at 2.92 Å, 2/3 at 3.94 Å and 2/3 at 5.96 Å, +16.1; 2/3 at 2.92 Å, none at 3.94 Å and 2/3 at 5.96 Å, +84. With each relaxed and with the full k-points, the best other state lies 10.2 meV per V higher. The list leaves out further states, from +93 up.", "The V ions lie on a symmetry axis with their d level partly filled, and no run started from a Jahn–Teller distortion that alternates from ion to ion. So r²SCAN could have missed a gap that needs such a distortion, or an order of the orbitals or charges.", "Band gap (r²SCAN): none, so it is a metal. The density of states at the Fermi level, averaged over about 0.1 eV, is 0.24 per eV per atom. Its spin polarisation is 100%, in favour of the minority spin. It is a half-metal: the majority spin has a gap of 1.10 eV, with the Fermi level 0.77 eV above the gap's lower edge."]}, "run_times": {"this_calculation": ["VASP, r²SCAN single point, 6 runs (13 atoms): from 3.7 min (3×3×3 k-mesh, spin-polarised, light settings) to 15 min (6×6×6 k-mesh, spin-polarised) on 4 vCPUs (AMD EPYC), summing to 49 min.", "VASP, r²SCAN single point, 5 runs (26 atoms, spin-polarised): from 8.7 min (64 k-points, light settings) to 24 min (108 k-points) on 16 vCPUs, summing to 71 min.", "The learned potential PET-OMat, finite-difference Hessian to precondition DFT's relaxation, 3 runs: from 12 s (13 atoms) to 14 s (26 atoms) on 4 vCPUs (AMD EPYC), summing to 40 s.", "VASP, r²SCAN relaxation, 3 runs (spin-polarised): from 10 min (13 atoms, 5×5×5 k-mesh, 4 steps) to 55 min (13 atoms, 5×5×5 k-mesh, 8 steps) on 16 vCPUs (AMD EPYC), summing to 1.7 h.", "VASP, r²SCAN single point with band energies (13 atoms, 6×6×6 k-mesh, bands at 65 k-points, spin-polarised): 14 min on 16 vCPUs (AMD EPYC).", "Together these used 54 vCPU-hours."]}}